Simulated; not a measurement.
{"formula": "Ce2Ti2O7", "space_group": "Fd-3m", "property": "relaxed structure and formation energy", "method": {"name": "r²SCAN+U (U = 1 eV on Ce and 1.4 eV on Ti)", "program": "dft", "known_error": "On oxides and halides of Ce and uranium in our tests, it missed measured formation enthalpies by 0.04 eV per atom on average."}, "notes": ["A learned potential took the relaxation's first steps, and DFT finished it. No distortion of lower symmetry was looked for, except any that an order of spins or orbitals brings, so the crystal may be unstable against one.", "The hull is built from a list of measured and predicted phases of these elements, in the same method. Most of those were relaxed by a learned potential and then loosely by DFT, which in a few left the potential's cell as it was.", "The energies of the metals with a U, and of O₂, F₂ and Cl₂, each have a shift that is fitted to measured formation enthalpies.", "A label such as O1 counts that element's sites, in the structure's order.", "The formation energy is relative to Ce's fitted energy, Ti's fitted energy and O₂'s fitted energy.", "The relaxed crystal is itself among the listed phases, one from the Materials Project.", "In our tests on UO₂, CeO₂ and CeF₃, the gap in r²SCAN+U was about 1 to 3 eV too narrow (against the measured gaps in Chen and Kaltsoyannis, J. Phys. Chem. C 126, 11426, 2022; Lukens et al., Chemical Science, 2023; and Itoh et al., Journal of Luminescence, 2009).", "r²SCAN+U can choose the wrong magnetic order, or give one to a crystal that really has none."], "caution": "Some of these results are doubtful; see the notes after them.", "structure": {"origin_choice": 2, "cell": {"a": 10.371}, "sites": [["Ce", "16c", 0, 0, 0], ["Ti", "16d", 0.5, 0.5, 0.5], ["O", "8a", 0.125, 0.125, 0.125], ["O", "48f", 0.4263, 0.125, 0.125]], "relaxed_in": "r²SCAN+U (U = 1 eV on Ce and 1.4 eV on Ti)", "before_relaxation": {"source": "a calculated one from the Materials Project", "space_group": "Fd-3m", "origin_choice": 2, "cell": {"a": 10.364}, "sites": [["Ce", "16c", 0, 0, 0], ["Ti", "16d", 0.5, 0.5, 0.5], ["O", "8a", 0.125, 0.125, 0.125], ["O", "48f", 0.422, 0.125, 0.125]]}}, "values": {"formation_energy_eV_per_atom": -3.62, "energy_above_hull_meV_per_atom": 14, "band_gap_eV": 0.8, "gap_is_direct": true, "least_direct_gap_eV": 0.8, "density_g_per_cm3": 5.81, "volume_Å3_per_atom": 12.67, "magnetic_order": "ferromagnetic", "kind_of_order_is_decided_in_this_method": false, "net_moment_μB_per_formula_unit": 2.0, "dimensions_of_bonding": 3, "is_polar": false, "nearest_neighbours_Å": {"Ti–O": 1.99, "Ce–O": 2.25}, "neighbours": {"Ce": "8 O (2 at 2.25 and 6 at 2.59 Å, the nearest two 180° apart)", "Ti": "6 O at 1.99 Å [TiO₆ octahedron, angles 86 to 94°]", "O1": "4 Ce at 2.25 Å", "O2": "2 Ti at 1.99 Å (135° apart) and 2 Ce at 2.59 Å"}, "shortest_distances_of_other_pairs_Å": {"Ce–Ce": 3.67, "Ce–Ti": 3.67, "Ti–Ti": 3.67}, "lowest_mixture_of_other_formulas": [{"formula": "Ce2Ti4O11", "space_group": "C2/c", "share_of_atoms": 0.515, "formation_energy_eV_per_atom": -3.53, "structure_is_by_analogy": true}, {"formula": "Ce2TiO5", "space_group": "Pnma", "share_of_atoms": 0.485, "formation_energy_eV_per_atom": -3.721, "structure_is_from": "the Materials Project"}], "energy_above_that_mixture_meV_per_atom": 3}, "notes_on_the_results": {"notes": ["The lowest orders that were compared lie within 1 meV per magnetic atom of each other, so in this method the crystal would order only below about 10 K, if at all, unless other pairs of spins couple more strongly.", "Through its 8 O, Ce shares edges with 6 Ce and 6 Ti. Through its 6 O, Ti shares edges with 6 Ce, and corners with 6 Ti (Ti–O–Ti 135°).", "The crystal lies 14 meV per atom above another structure of this formula, one built by analogy with a form of La₂Ti₂O₇, in space group Cmc2_1. That structure has a formation energy of −3.634 eV per atom and 12.5 Å³ per atom, and is listed with 22 atoms in its primitive cell. On its own mesh of k-points, that structure's gap is 0.8 eV in r²SCAN+U (a full calculation may find another magnetic order, and a gap that differs by about 1 eV).", "The magnetic order is undecided, since the lowest states are too close to rank with confidence.", "Occupations of the f and d shells' natural orbitals, out of 1 for each spin, with U = 1 eV on Ce and 1.4 eV on Ti: Ce, majority 0.98, 0.05, 0.03, 0.02 × 2, 0.01 × 2 and minority 0.04, 0.02 × 3, 0.01 × 2, 0.00; Ti, majority 0.30 × 2, 0.16 × 2, 0.15 and minority 0.29 × 2, 0.16 × 2, 0.14.", "The electrons with a U may settle in several states, and this is the lowest that a search found in this cell. The orbitals with a U have less symmetry than the starting structure, and the atoms were free to follow. The moment on Ce is the spin alone, without the orbital moment, which opposes the spin and is usually larger.", "The band gap is direct, at Γ. Both edges of the gap belong to the majority spin."]}, "run_times": {"relaxation_and_ground_state": ["The learned potential PET-MAD, first guess at the structure, which DFT may not use (22 atoms): 18 s on 4 vCPUs (AMD EPYC).", "r²SCAN+U single point, 6 runs (22 atoms): from 33 s (3×3×3 k-mesh, spin-polarised, light settings) to 2.1 min (4×4×4 k-mesh, spin-polarised) on 4 vCPUs (Intel Xeon), summing to 7.2 min.", "r²SCAN+U single point, 8 runs: from 23 s (22 atoms, 4×4×4 k-mesh, spin-polarised, light settings) to 18 min (22 atoms, 4×4×4 k-mesh, spin-polarised) on 16 vCPUs, summing to 38 min.", "r²SCAN+U search for the lowest filling of the orbitals, 2 runs (22 atoms, 2×2×2 k-mesh, spin-polarised, light settings): 48 s to 3.1 min each on 4 vCPUs (Intel Xeon).", "r²SCAN+U single point, with its SCF unconverged, 2 runs (22 atoms, 4×4×4 k-mesh, spin-polarised): 9.2 to 12 min each on 4 vCPUs (Intel Xeon).", "r²SCAN+U relaxation, 5 runs (spin-polarised): from 80 s (22 atoms, 144 k-points, 2 steps) to 8.9 min (44 atoms, 72 k-points, 2 steps) on 16 vCPUs, summing to 22 min.", "r²SCAN+U relaxation (22 atoms, 144 k-points, spin-polarised, 5 steps): 28 min on 32 vCPUs (Intel Xeon).", "r²SCAN+U relaxation, with its SCF unconverged (22 atoms, 144 k-points, spin-polarised, 2 steps): 34 min on 16 vCPUs (Intel Xeon).", "r²SCAN+U single point with band energies, 2 runs (22 atoms, 144 k-points, spin-polarised): 33 s (bands at 83 k-points) and 80 s (bands at 4 k-points) on 16 vCPUs.", "Together these used 43 vCPU-hours."]}}